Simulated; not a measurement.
{"formula": "CsSnI2Cl", "space_group": "Cm", "property": "refractive index and optical absorption", "method": {"name": "r²SCAN+rVV10 by independent particles, moved to HSE06's gap, without excitons, local fields, phonons or spin–orbit coupling", "program": "dft", "known_error": "In our tests on 54 crystals with direct gaps over 1.2 eV, it missed the refractive index measured below the gap by 3% on average, while Abbe numbers were about a quarter too high, and absorption near the edge was often only half the measured."}, "notes": ["If p, d or f levels of I form a band edge, spin–orbit coupling mixes them, which can shrink the spread between polarisations.", "The onsets share the error of HSE06's gap. In our tests on 31 oxides and halides of Zn, Cd, Ga, In, Ge, Sn or Sb, HSE06's gap was nearly always narrower than the measured one, by 0.55 eV on average.", "If this is a halide perovskite, its gap with the coupling is far too narrow: in our tests by 0.5 eV with germanium, and in static cubic cells by 1.1 to 2.1 with tin and 1.5 with lead.", "Coordinates of k are in the reciprocal axes of the conventional cell.", "The remaining notes are on the crystal's structure and ground state.", "The ground state's two gaps alone don't show whether spin–orbit coupling has inverted the bands.", "With spin–orbit coupling a gap in r²SCAN+rVV10 is usually too narrow, unless the bands are inverted, so it needn't be nearer the real one than the gap without."], "caution": "Some of these results are doubtful; see the notes after them.", "values": {"refractive_index_at_long_wavelengths": 2.66, "electronic_permittivity": 7.09, "refractive_index_at_589_nm": 2.89, "refractive_index_at_589_nm_by_polarisation": {"along c": 2.3, "along a": 3.16, "along b": 3.19}, "birefringence_at_long_wavelengths": 0.761, "birefringence_at_589_nm": 0.884, "abbe_number": null, "onset_of_direct_absorption_at_1_per_μm_eV": 0.75, "onset_above_band_gap_eV": 0.04, "onset_of_direct_absorption_at_10_per_μm_eV": 1.71, "direct_absorption_at_589_nm_per_μm": 22, "efficiency_of_an_ideal_solar_cell_0.5_μm_thick_by_direct_absorption_percent": 22.6}, "structure": {"cell": {"a": 8.768, "b": 8.794, "c": 5.507, "beta": 90.67}, "sites": [["Cs", "2a", 0, 0, 0], ["Sn", "2a", 0.4743, 0, 0.4872], ["I", "4b", 0.2329, 0.2552, 0.5018], ["Cl", "2a", 0.4551, 0, 0.015]], "relaxed_in": "r²SCAN+rVV10", "starting_structure": "a calculated one, made by putting other elements into a structure from the Materials Project or the Crystallography Open Database and relaxing it with the learned potential PET-OMat"}, "ground_state": {"method": "r²SCAN+rVV10", "program": "dft", "energy_above_hull_meV_per_atom": 35, "magnetic_order": "none"}, "notes_on_the_results": {"notes": ["Every transition is moved up by 0.24 eV, which makes the least direct gap 0.70 eV, as in HSE06. That is also its band gap.", "The transition across r²SCAN+rVV10's least direct gap, at the zone-boundary point k = (1, 0, −0.5), is allowed: its Kane energy 2|p|²/m is 4.08 eV, as a mean over polarisations. Another strong transition lies only 0.03 eV higher, and isn't counted.", "Some polarisation reaches 1 per μm at 0.72 eV, and at 1.39 eV all of them do, a spread of 0.67 eV. The first polarisation lies along b and the last along c, 90° apart.", "Up to 8 eV, the mean ε₂, smoothed by 0.1 eV, has peaks of 6.0 at 2.2 eV and 4.5 at 7.2 eV.", "Light of 589 nm lies above the direct gap, so the index there is the real part of a complex one, which we haven't tested and which can change fast with the wavelength. The mean index doesn't rise from 656 nm to 486, where it is 2.91 and 2.39, so it has no Abbe number.", "Sunlight (AM1.5G) offers 60.5 mA/cm² above the band gap of 0.70 eV, of which a film 500 nm thick on a mirror, with no reflection at its front, absorbs 57.4. With only the radiative loss of a perfect absorber with that gap, a film's efficiency would be 22.6%.", "Where absorption is strong near so narrow a direct gap, a small error in that gap changes the index greatly, even at long wavelengths. So the index, the permittivity and any birefringence may be far off.", "Spin–orbit coupling, which is left out, narrows the least direct gap by 0.27 eV, and may move the onsets by as much. A solar cell's efficiency could be far from this one.", "The remaining notes are on the crystal's structure and ground state.", "In r²SCAN+rVV10, a gap as narrow as this crystal's is often half the real one, or less."]}, "run_times": {"this_property": ["HSE06 single point with band energies (5 atoms, 75 k-points, bands at 3 k-points): 22 s on 16 vCPUs (Intel Xeon Platinum 8488C).", "r²SCAN+rVV10 single point with independent-particle optics (5 atoms, 144 k-points, 36-point k-mesh for the optics, 68 bands, k·p interpolation between the k-points): 60 s on 4 vCPUs (Intel Xeon).", "r²SCAN+rVV10 single point with independent-particle optics (5 atoms, 144 k-points, 1 k-point for the optics, 8 empty bands): 47 s on 4 vCPUs (Intel Xeon).", "Together these used 13 vCPU-minutes."]}}